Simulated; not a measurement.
{"formula": "BaScS2F", "space_group": "P4/mmm", "property": "Seebeck coefficient against doping and temperature", "of": {"carriers": "holes"}, "method": {"name": "Boltzmann equation at a constant relaxation time, on r²SCAN's bands with spin–orbit coupling", "program": "The DFT code and BoltzTraP2 26.3.1", "known_error": "In our only tests with gaps over 1 eV in r²SCAN, on three oxides and TiCoSb, whose gaps reach 2.2 eV, it fell short of all 14 measured coefficients, typically by a third."}, "notes": ["BoltzTraP2 interpolated the bands from 175 k-points that symmetry leaves distinct, and misses further points near the edges by about 1 meV.", "Each mass is that of one parabolic band with as many holes and the same conductivity or Seebeck coefficient.", "The values without an axis are for grains of all orientations side by side.", "While one sign of carrier conducts, the coefficient depends on how the relaxation time changes with energy, and not on its length. The second set of values has scattering in proportion to the density of states, which in doped crystals missed measurements by more, nearly always falling short, and sometimes had the wrong sign.", "Doping only moves the Fermi level in the static crystal's bands, which is crude at 10²¹ per cm³. Phonon drag and polarons are left out, and whether the crystal can be so doped or so heated isn't calculated.", "The remaining notes are on the crystal's structure and ground state.", "The gap in r²SCAN is typically 20 to 30% too narrow, by our tests."], "caution": "Some of these results are doubtful; see the notes after them.", "structure": {"cell": {"a": 5.106, "c": 4.153}, "sites": [["Ba", "1a", 0, 0, 0], ["Sc", "1d", 0.5, 0.5, 0.5], ["S", "2e", 0, 0.5, 0.5], ["F", "1c", 0.5, 0.5, 0]], "relaxed_in": "r²SCAN", "starting_structure": "a calculated one from the Alexandria database"}, "values": {"net_doping_per_cm3": [1e+18, 1e+19, 1e+20, 1e+21], "seebeck_coefficient_microvolt_per_K": {"300 K": [457, 263, 104, 44], "600 K": [562, 366, 186, 89], "900 K": [640, 443, 257, 132]}, "seebeck_coefficient_with_scattering_by_density_of_states_microvolt_per_K": {"300 K": [397, 207, 57, -4], "600 K": [489, 293, 113, 9], "900 K": [548, 350, 162, 30]}, "seebeck_coefficient_by_axis_microvolt_per_K": {"a": {"300 K": [457, 264, 105, 45], "600 K": [563, 367, 188, 90], "900 K": [642, 445, 259, 132]}, "c": {"300 K": [447, 254, 92, 18], "600 K": [540, 343, 161, 70], "900 K": [612, 415, 229, 133]}}, "conductivity_over_relaxation_time_1e18_per_ohm_m_s": {"300 K": [0.047, 0.47, 4.2, 28], "600 K": [0.041, 0.41, 3.8, 27], "900 K": [0.035, 0.35, 3.4, 26]}, "conductivity_over_relaxation_time_by_axis_1e18_per_ohm_m_s": {"a": {"300 K": [0.066, 0.65, 6.0, 40], "600 K": [0.058, 0.57, 5.4, 39], "900 K": [0.05, 0.5, 4.8, 38]}, "c": {"300 K": [0.0096, 0.094, 0.78, 3.0], "600 K": [0.0074, 0.073, 0.64, 3.0], "900 K": [0.0057, 0.056, 0.51, 3.1]}}, "undoped_seebeck_coefficient_microvolt_per_K": {"900 K": -243}, "undoped_seebeck_coefficient_with_scattering_by_density_of_states_microvolt_per_K": {"900 K": -455}, "undoped_seebeck_coefficient_by_axis_microvolt_per_K": {"a": {"900 K": -249}, "c": {"900 K": -126}}, "undoped_conductivity_over_relaxation_time_1e18_per_ohm_m_s": {"900 K": 0.00023}, "undoped_conductivity_over_relaxation_time_by_axis_1e18_per_ohm_m_s": {"a": {"900 K": 0.00033}, "c": {"900 K": 3.2e-05}}, "undoped_carriers_of_each_sign_per_cm3": {"900 K": 2500000000000000.0}, "fermi_level_below_the_valence_band_top_eV": {"300 K": [-0.07, -0.01, 0.09, 0.32], "600 K": [-0.21, -0.08, 0.06, 0.3], "900 K": [-0.37, -0.19, 0.0, 0.27]}, "conductivity_mass_in_electron_masses": {"300 K": [0.6, 0.6, 0.67, 1.0], "600 K": [0.69, 0.69, 0.74, 1.0], "900 K": [0.8, 0.8, 0.84, 1.1]}, "seebeck_mass_in_electron_masses": {"300 K": [0.75, 0.76, 0.81, 1.5], "600 K": [0.85, 0.86, 0.92, 1.6], "900 K": [1.0, 1.0, 1.1, 1.7]}, "highest_power_factor_over_relaxation_time_1e10_W_per_m_K2_s": {"300 K": 5.3, "600 K": 22, "900 K": 46}, "doping_at_that_power_factor_per_cm3": {"300 K": 1e+21, "600 K": 1e+21, "900 K": 1e+21}, "seebeck_coefficient_at_that_power_factor_microvolt_per_K": {"300 K": 44, "600 K": 89, "900 K": 132}, "with_a_coefficient_of_at_least_100_microvolt_per_K": {"highest_power_factor_over_relaxation_time_1e10_W_per_m_K2_s": {"300 K": 4.7, "600 K": 18}, "doping_at_that_power_factor_per_cm3": {"300 K": 7e+19, "600 K": 6e+20}, "seebeck_coefficient_at_that_power_factor_microvolt_per_K": {"300 K": 127, "600 K": 100}}, "gap_of_these_bands_eV": 1.63}, "ground_state": {"method": "r²SCAN", "program": "dft", "energy_above_hull_meV_per_atom": 0, "magnetic_order": "none"}, "notes_on_the_results": {"notes": ["The bands have a gap of 1.63 eV, against a gap of 1.63 eV without spin–orbit coupling.", "Within 0.3 eV of their top, the valence bands have maxima at A (one valley). Valleys with a barrier of under 15 meV between them count as one.", "The undoped values hang on the gap, and the coefficient above all on the assumption that electrons and holes have the same relaxation time. At 900 K they hold only for a perfect crystal, since a real one's defects can outnumber so few carriers. At 900 K the coefficient can be tens of μV/K off, since the sums count no state over 18 kT from the Fermi level. At 300 and 600 K the gap is too wide for the sums to give them.", "The highest power factor is sought among the dopings of 10¹⁷ to 10²¹ per cm³ that give the coefficient the carriers' own sign, and leave the Fermi level within 0.5 eV of the gap. At 300, 600 and 900 K it is still rising at one of those limits. At 300 and 600 K its coefficient is under 100 μV/K in size, so the carriers' own conduction of heat would leave a poor thermoelectric."]}, "run_times": {"this_property": ["r²SCAN+SOC single point with band energies (5 atoms, 96 k-points, bands at 48 k-points): 10 s on 4 vCPUs (AMD EPYC).", "r²SCAN+SOC single point with band energies, 2 runs (5 atoms, 96 k-points): 6 s (bands at 96 k-points) and 8 s (bands at 71 k-points) on 16 vCPUs (AMD EPYC).", "BoltzTraP2, band interpolation and Boltzmann transport (5 atoms, 8 bands, 175 irreducible k-points): 5 s on 4 vCPUs (AMD EPYC).", "BoltzTraP2, band interpolation and search for valleys (5 atoms, 8 bands, 175 irreducible k-points): 3 s on 4 vCPUs (AMD EPYC).", "Together these used 4.9 vCPU-minutes."]}}